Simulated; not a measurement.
{"film": "Ru", "face": "Ru(10-11)", "precursor": "Ru(dmbd)(CO)3", "co_reactants": ["CH3OH"], "abbreviations": {"dmbd": "2,3-dimethylbutadiene, C6H10"}, "about": "A calculated cycle of thermal atomic layer deposition (ALD), in growth on one face of the film itself, so it says nothing of nucleation on another material. Its values are calculated, and use a measurement only where they say so. The precursor and the process may never have been tried, and volatility wasn't calculated. * marks an adsorbed species, (g) a gas and (s) a solid. Formulas show which atoms are joined, and no multiple bonds.", "caveat": "In rev-vdW-DF2's tests of this slab with Cl, CO and an adatom, a finer k-mesh than the energies' moved an energy of adsorption by up to 0.02 eV (1.0%), a wider cell (where the site was the same) by 0.008 eV (0.4%), and more held layers by 0.09 eV (4.8%), where the percentages are of those energies' mean size.", "series": ["Thermal ALD on Ru(10-11) with CH3OH, in which the metal's precursor changes", "Thermal ALD on Ru(10-11) from Ru(dmbd)(CO)3, in which the co-reactant changes", "Thermal ALD from Ru(dmbd)(CO)3 and CH3OH, in which the film or its face changes"], "conditions": "Ru(dmbd)(CO)3 at 10 Pa for 2 s, then CH3OH at 100 Pa for 10 s, each followed by 5 s in vacuum.", "method": {"slab": "The slab was cut from the crystal at rev-vdW-DF2's lattice (a = 2.711, c = 4.276 Å), and is 6.5 Å thick, with its lowest 50% of atoms held. In rev-vdW-DF2 its surface energy is 10% above that of the lowest face that was tried, (0001).", "dft": "Plane-wave PAW DFT in our DFT code. Each adsorbed fragment and each step was calculated alone on a slab about 11 to 14 Å wide. Learned potentials proposed poses and paths, and rev-vdW-DF2 gave the structures and the adsorbates' harmonic vibrations. r²SCAN+rVV10, optB88-vdW and RPBE are single points on those. optB88-vdW is close kin to rev-vdW-DF2, so their agreement shows little. RPBE has no dispersion, and can leave a molecule unbound on those structures, which acts as a false barrier to its landing, so its kinetics means little for bulky precursors.", "network": "The steps were listed by rule: the loss of each ligand, the scissions of small fragments, chosen transfers of H and of ligands, and the ways to volatile products. A step outside that list may be faster. A metal complex or silane that any of our cycles doses is taken only in the pose in which it lands, even where a step makes it on the face. Some have a form that is lower by 0.2 to about 2 eV, so such a step can be far too slow. A larger ligand breaks down only by the one or two routes that a rough search with the learned potential PET-MAD found easiest, and takes H in one order. That choice matters: for one Ru precursor, adding other cycles' carbon fragments cut the growth 7 to 600 times, and the precursor's own deposition thousands of times.", "rates": "Harmonic transition-state theory, on the adsorbates' own modes less a saddle's lowest, with those under 50 cm⁻¹ raised to that, and ideal gases with their full entropy. There's no tunnelling, and equivalent paths count once. Diffusion and a molecule's landing in its adsorbed state are assumed to have no barrier. An atom joins or leaves a solid, with no barrier, as a bare adatom. On a flat face a lone one usually lies well above the solid, so the last ligand may leave more easily at a real step or island. A metal atom can also do so with one of the face's O, as at a kink, and in a further run with one halogen. Either can give etching, which may or may not be real. Where DFT's layers of a compound film's own elements, or of Al or Zn, gather into islands, atoms also pass straight between those and the solids, which can speed etching as well as growth, though a step's values are a lone adatom's. Other atoms first have to leave theirs.", "simulation": "Our own mean-field rate equations, with 15 sites a nm² and nothing fitted to measurements, ran from the clean face for up to 100 cycles. Residues can go on building up for thousands, so even a growth that isn't marked as still changing may later fall, or stop. By-products never return, one with a metal, Si or B but no C or H leaves no faster than its vapour pressure in that functional allows (where it isn't also a reactant, and the calculated solids and 100 Pa of O2 can make it up; RPBE's is often many powers of ten above the others', and can give false etching), and the face keeps its structure. In a cycle, residues stay on top and block the face, and a solid that their chemical potentials favour is only noted. The precursor was also run by itself, on the steps that all its cycles on this face share, and once more with its metal's carbides, nitrides, oxides and phosphides free to grow and one atomic layer of the film within reach. Any carbon of its own can also become graphite, with no barrier, in a third such run, and in no other. In those three its own O, and its N except on a nitride, are crowded as its other fragments are. No other solid has a surface of its own, so the model can miss the growth of an oxide that ends a real window. The cycles ended sooner only where they repeated exactly, or were very slow to integrate. Any others are marked as still changing if their deposit varied by over 5% plus 0.005 atoms a nm² in the last 30, unless they swing. A swing's mean can depend on the time steps. Bare foreign adatoms that are under 1e-20 a site name no solid, unless the face also holds islands of them, or bare carbon chains.", "crowding": "A fragment's binding weakens as in DFT's layers of it, or of one with the same two or more atoms other than H, and steeply beyond the densest, which a small cell can make too sharp for a large ligand. Any other, and NH3, is raised by the layer's spreading pressure times its van der Waals footprint, and if it's volatile by at most its binding. Any attraction in DFT's layers is left out, unless single atoms gather into islands. A gas with a calculated vapour pressure counts as volatile above 1e-4 Pa, a sharp switch that can itself start or stop the growth. Only this cycle's own layers lend their curves, so another cycle on this face may crowd the same fragment differently. A molecule that may lie on top of the layer takes almost no room, so one that evaporates slowly can pile up past a layer. A metal complex's saddle is raised as its reactants are, and any other by the mean of its two sides. There are no hydrogen bonds between unlike species, so NH3 and H2O are hindered too much. In 5678 of our rev-vdW-DF2 calculations of a fragment or a saddle in a layer of another, made after this rule was chosen, the mean rise was 0.52 eV, and 0.80 eV by this rule, whose mean error was 0.50 eV (77% of the rises' mean size). 40% of those layers were of O, CO, Cl or F, and 75% on pure metals. A full layer can jam, since a step's products need their whole size in it, which can give a false lack of growth. Growth can be very sensitive to those sizes: making one residue 7% smaller cut one cycle's a hundredfold, and giving fragments that differ only in H their own sizes, in place of one, moved some onsets by over 200 K, in several functionals alike. The model also assumes that H crowds only H, that bare metal atoms crowd only each other, that a co-reactant's own O, N, halogen, Si, B, Al or Zn species crowd only each other (but for O beside a halide or oxide precursor), and that all the rest crowd each other. In DFT's layers those groups do crowd each other. The assumption stands in for a real layer's defects and for reactions on top of it, so the groups' amounts can add up to more than a real face holds. One further run has a single group. Where a layer was calculated in two cells, and its lone fragment binds more strongly in the wider one than in the narrower, that gain is left out, as is any smaller repulsion."}, "checks_against_measurements": ["This model missed our pass mark against published processes (70% of each outcome right, and temperatures within 50 K, better than guessing their median and 75% in order). So did an earlier version, whose cases guided its changes. It ran at its own doses, on flat faces, and is fitted to no case, but wasn't built blind to any. Growth counted, self-limited or not, at any temperature that the paper tried, unless one foreign solid stayed favoured. The figures are rev-vdW-DF2's. Its new cases are too few for a pass. Of 6 processes that grew the metal, it grew it in 3, but all of those are just old cases with one more dose. In 6 that grew an oxide or a nitride, it grew no metal, but nothing else either. For 7 precursors, its temperatures of decomposition were a mean 219 K from the published ones (42% of the absolute temperature; +162 K with its sign), or 120 K (23%; +40 K) if their carbon can become graphite, against 85 K for guessing their median. Many of the published ones are only upper bounds, and one is disputed. On the old cases, which are no test of the changes, it grew the metal in 19 of the 24 that did (RPBE in 4, and rev-vdW-DF2 in 2 if every adsorbate crowds every other), and wrongly in 3 of the 11 that didn't. It was off by 78 K (16%; +58 K) in 18 lowest reported temperatures of growth, against 47 K for guessing, and by 267 K (50%; +255 K) in 8 of decomposition, or 126 K (24%; +37 K) with graphite, against 86 K. Temperatures outside 50 to 650 °C count as those ends, and without graphite 9 of the 15 precursors didn't decompose below 650 °C. Most of the processes that grew the metal burn the ligands of Ru, Rh or Ir, and none confirms the model's growth from a chloride, or of a silicide or an aluminide.", "The model also missed our pass mark on published processes for Co, Cu, Ni, Pt, W and four nitrides, with no silicide or aluminide among them. They were listed beforehand, but the model was then changed after runs on closely related cycles, and a few weren't calculated. In rev-vdW-DF2 it grew the metal in 13 of 15 that did (7 if every adsorbate crowds every other, and 4 in RPBE), though two of those were only a Cu precursor's own decomposition. The count stayed at 13 until more of nitrogen's steps were added, which made it 14, but that came after these results had been seen, so the gain is no test. It grew the metal in just 2 of 12 more that had been set aside as poorer tests. It grew a conducting nitride in 2 of 10 that did, and only from 450 °C. Of 28 that gave an oxide, another nitride or nothing, it wrongly grew the conductor in 11 (4 with that crowding), and nothing in 14. With O₂ or O₃ as the only co-reactant, all 12 processes of Co, Cu, Ni and W really gave oxides, but it gave the metal in 7. It was off by a mean 122 K (23% of the absolute temperature; +89 K with its sign) in 11 lowest reported temperatures of growth, most of all on the nitrides, against 79 K for guessing their median. In 11 temperatures of decomposition, many only bounds and none on Cu or Ni, it was off by 264 K (51%; +264 K), or 135 K (26%; +84 K) with graphite, against 66 K. Those figures count as 650 °C the 2 that didn't grow below that, and the 7 that didn't decompose (1 with graphite).", "Against the tabulated enthalpies of 26 whole reactions of 12 precursors (halides, carbonyls and RuO₄), for each molecule of precursor, the mean absolute error was 1.57 eV (47% of the mean size) in rev-vdW-DF2, 1.59 (47%) in r²SCAN+rVV10, 1.94 (57%) in optB88-vdW and 1.76 (52%) in RPBE. Every one was too far uphill in every method, so the methods' spread doesn't show this error. VASP repeated three of them in all but RPBE, and was a further 0.05 to 0.36 eV uphill (2% to 13% of the error). In rev-vdW-DF2, 93 differences between them of over 0.3 eV (5.1 on average) were 15% off, and 95% had the right sign. So rev-vdW-DF2 missed our pass mark (0.5 eV and 15%). For 3 that burn two precursors' ligands, the mean absolute error was 5.53 eV (8.9% of the mean size) in rev-vdW-DF2, 4.46 (7.1%) in r²SCAN+rVV10, 5.67 (9.1%) in optB88-vdW and 4.88 (7.8%) in RPBE. So rev-vdW-DF2 missed our pass mark (the same).", "Against 15 barriers of small molecules on Ru, Rh, Ir and NiAl, derived from measurements (three are those of functionals that match molecular beams, one of them RPBE), the mean absolute error was 0.41 eV (46% of the mean size) in rev-vdW-DF2, 0.50 (55%) in r²SCAN+rVV10, 0.35 (39%) in optB88-vdW and 0.16 (18%) in RPBE. On average rev-vdW-DF2 put the 7 from the gas 0.56 eV (77%) too low, the 5 splittings on the surface 0.29 eV (31%) too low and the 3 recombinations 0.28 eV (22%) too high. In rev-vdW-DF2, 29 differences between them of over 0.2 eV (0.87 on average) were 58% off, and 86% had the right sign. So rev-vdW-DF2 missed our pass mark (0.2 eV and 25%, with differences under 50% off and 85% right in sign). RPBE met it. Trends between faces are barely tested. No measured case had a halogen, a precursor or a large ligand, or was on Mo or a silicide.", "Against 9 binding energies of H, O and small molecules on Ru, Rh and Ir, derived from measurements, the mean absolute error was 0.33 eV (29% of the mean size) in rev-vdW-DF2, 0.49 (43%) in r²SCAN+rVV10, 0.33 (29%) in optB88-vdW and 0.29 (25%) in RPBE. In rev-vdW-DF2, all of them were too strong. RPBE's error is mostly that of NH₃ and two alkanes, which it binds too weakly or not at all. In rev-vdW-DF2, 7 differences between them of over 0.2 eV (0.61 on average) were 25% off, and 100% had the right sign. So rev-vdW-DF2 missed our pass mark (0.2 eV and 25%, with differences under 50% off and 85% right in sign). Trends between faces are barely tested. No measured case had a halogen, a precursor or a large ligand, or was on Mo or a compound."], "this_network": {"fragments": 62, "steps": {"with a saddle": 86, "with no saddle on their lowest proposed path": 2, "with an estimated top": 2}, "layers": 11}, "how_steps_are_given": "Each functional's list is the reaction energy and the barrier (electronic, in eV), and log10 of the rate constant per second at 200, 300 and 400 °C. All are for the bare face, and count from reactants that lie apart, so crowding changes them. A rate is the constant times each reactant's coverage, and a landing's is for one site at its dose's pressure. The bonds and the prefactor are rev-vdW-DF2's, and the prefactor goes with the electronic barrier at 300 °C. The lists of fastest steps rank only scissions, chosen transfers and desorption, and not additions or most other reverse steps, which may be faster.", "cycle": {"simulation": "rev-vdW-DF2's at 400 °C", "outcome": "no growth of Ru, with solid C favoured", "route": "A closed route for one unit of film, which doesn't run at any useful rate. It's pieced together from the commonest steps in any of that simulation's cycles, with a preference for taking up a co-reactant and for ordinary by-products. It builds more of a large ligand than it takes up, by running that ligand's breakdown backwards. That is unlikely to be real, as the listed steps can make few other large molecules.", "net": {"reaction": "Ru(dmbd)(CO)3(g) + 5/4 CH3OH(g) → Ru(s) + 5/4 dmbd(g) + 3/2 CO2(g) + 5/4 HCHO(g)", "electronic energy, and free energy at 200, 300 and 400 °C with each gas at 1 bar, in eV": {"rev-vdW-DF2": [0.48, -0.68, -0.9, -1.11], "r²SCAN+rVV10": [0.65, -0.52, -0.73, -0.94], "optB88-vdW": [0.51, -0.65, -0.87, -1.08], "RPBE": [0.33, -0.84, -1.05, -1.26]}, "agreement": "The functionals agree on the sign at 300 °C, where they differ by up to 0.32 eV, or 36% of its mean size.", "by_other_methods": {"about": "Enthalpy at 298 K, partly from measurement. The gases and the solid's free atoms are in each method, in Gaussians, with rev-vdW-DF2's vibrations. The atoms condense by their elements' measured enthalpies of sublimation (CRC Handbook, 2000), and a compound forms from its elements in rev-vdW-DF2. It has no spin–orbit coupling, whose lowering of a heavy atom would put deposition further downhill. No rate or simulation uses it. Against the tabulated enthalpies of 12 reductions of gaseous halides and oxides by H₂, the mean absolute error was 0.46 eV (20% of the mean size) in ωB97M-V, 0.55 (23%) in ωB97M(2) and 0.35 (15%) in CCSD(T). So ωB97M-V missed our pass mark (0.5 eV and 15%). On the 26 reactions by which the slabs' methods were checked, the mean absolute error was 0.72 eV (21% of the mean size) in ωB97M-V, 0.85 (25%) in ωB97M(2) and 0.32 (9.4%) in CCSD(T). On the 3 that burn ligands, the mean absolute error was 1.68 eV (2.7% of the mean size) in ωB97M-V, 1.68 (2.7%) in ωB97M(2) and 0.32 (2.1%) in CCSD(T) (on the 1 that gave a value). No scored case had Rh or Ir.", "enthalpy_at_25_°C_eV": {"CCSD(T)": 0.61, "ωB97M-V": 0.02, "ωB97M(2)": 0.96}}}, "doses": [{"dose": "Ru(dmbd)(CO)3", "sum": "Ru(dmbd)(CO)3(g) + 5/2 CHCC* → Ru(s) + 5/4 dmbd(g) + 3/2 CO2(g) + 15/4 C2*", "steps": [{"step": "Ru(dmbd)(CO)3(g) → Ru(dmbd)(CO)3*", "rev-vdW-DF2": [-4.44, 0.0, 3.7, 3.7, 3.6], "r²SCAN+rVV10": [-5.17, 0.0, 3.7, 3.7, 3.6], "optB88-vdW": [-4.16, 0.0, 3.7, 3.7, 3.6], "RPBE": [-1.48, 0.0, 3.7, 3.7, 3.6]}, {"step": "Ru(dmbd)(CO)3* → Ru(dmbd)(CO)2* + CO*", "rev-vdW-DF2": [-0.62, 0.03, 12.5, 12.6, 12.6], "r²SCAN+rVV10": [-0.6, 0.03, 12.5, 12.5, 12.6], "optB88-vdW": [-0.59, 0.01, 12.7, 12.7, 12.7], "RPBE": [-0.86, 0.0, 13.0, 13.1, 13.1], "bonds_at_the_saddle": "Ru–C 2.38 Å", "log10_prefactor": 12.8}, {"step": "Ru(dmbd)(CO)2* → Ru(dmbd)(CO)* + CO*", "rev-vdW-DF2": [-0.43, 0.28, 10.3, 10.9, 11.3], "r²SCAN+rVV10": [-0.49, 0.33, 9.8, 10.4, 10.9], "optB88-vdW": [-0.35, 0.2, 11.2, 11.6, 11.9], "RPBE": [-0.24, 0.03, 12.9, 13.0, 13.1], "bonds_at_the_saddle": "Ru–C 2.33 Å", "log10_prefactor": 13.3}, {"step": "Ru(dmbd)(CO)* → Ru(dmbd)* + CO*", "rev-vdW-DF2": [0.08, 0.34, 9.4, 10.1, 10.7], "r²SCAN+rVV10": [0.16, 0.45, 8.3, 9.2, 9.9], "optB88-vdW": [-0.02, 0.17, 11.3, 11.7, 12.0], "RPBE": [-0.04, 0.13, 11.7, 12.0, 12.2], "bonds_at_the_saddle": "Ru–C 2.39 Å", "log10_prefactor": 13.2}, {"step": "Ru(dmbd)* → Ru* + dmbd*", "rev-vdW-DF2": [-0.22, 0.41, 8.0, 8.8, 9.3], "r²SCAN+rVV10": [-0.2, 0.46, 7.4, 8.3, 8.8], "optB88-vdW": [-0.15, 0.42, 7.8, 8.6, 9.2], "RPBE": [-0.13, 0.6, 6.0, 7.1, 7.8], "bonds_at_the_saddle": "Ru–C 2.87 Å", "log10_prefactor": 12.3}, {"step": "CHCC* → CHC* + C*", "times": "2", "rev-vdW-DF2": [-0.85, 0.91, 3.7, 5.3, 6.5], "r²SCAN+rVV10": [-0.99, 0.87, 4.2, 5.7, 6.8], "optB88-vdW": [-0.73, 1.04, 2.4, 4.3, 5.6], "RPBE": [-0.79, 0.96, 3.2, 4.9, 6.1], "bonds_at_the_saddle": "C–C 1.82 Å", "log10_prefactor": 13.4}, {"step": "CHC* → C2* + H*", "times": "2", "rev-vdW-DF2": [0.4, 1.44, -0.4, 2.0, 3.7], "r²SCAN+rVV10": [0.31, 1.44, -0.4, 2.0, 3.7], "optB88-vdW": [0.47, 1.51, -1.2, 1.3, 3.1], "RPBE": [0.49, 1.49, -1.0, 1.5, 3.3], "bonds_at_the_saddle": "C–H 1.46 Å", "log10_prefactor": 14.6}, {"step": "CHCC* + H* → CH2CC*", "times": "1/4", "rev-vdW-DF2": [0.24, 0.72, 5.2, 6.6, 7.5], "r²SCAN+rVV10": [0.31, 0.79, 4.4, 6.0, 7.0], "optB88-vdW": [0.12, 0.72, 5.3, 6.6, 7.6], "RPBE": [0.1, 0.71, 5.3, 6.7, 7.7], "bonds_at_the_saddle": "C–H 1.56 Å", "log10_prefactor": 12.9}, {"step": "CH2CC* + CHCC* → CH2C(C)C(C)CH*", "times": "1/4", "rev-vdW-DF2": [0.16, 1.02, 2.1, 3.9, 5.2], "r²SCAN+rVV10": [0.31, 1.18, 0.4, 2.5, 4.0], "optB88-vdW": [0.21, 1.05, 1.7, 3.6, 5.0], "RPBE": [0.28, 1.14, 0.8, 2.9, 4.3], "bonds_at_the_saddle": "C–C 2.05 Å", "log10_prefactor": 12.9}, {"step": "CH2C(C)C(C)CH* + H* → CH3C(C)C(C)CH*", "times": "1/4", "rev-vdW-DF2": [0.25, 0.77, 4.7, 6.2, 7.2], "r²SCAN+rVV10": [0.32, 0.84, 4.0, 5.6, 6.7], "optB88-vdW": [0.15, 0.78, 4.7, 6.2, 7.2], "RPBE": [0.04, 0.76, 4.9, 6.3, 7.3], "bonds_at_the_saddle": "C–H 1.53 Å", "log10_prefactor": 13.0}, {"step": "CH3C(C)C(C)CH* + H* → CH3C(C)C(C)CH2*", "times": "1/4", "rev-vdW-DF2": [-0.01, 0.68, 5.8, 7.1, 8.1], "r²SCAN+rVV10": [0.06, 0.75, 5.1, 6.5, 7.5], "optB88-vdW": [-0.14, 0.66, 6.0, 7.3, 8.2], "RPBE": [-0.12, 0.67, 6.0, 7.2, 8.1], "bonds_at_the_saddle": "C–H 1.65 Å", "log10_prefactor": 13.1}, {"step": "CH3C(C)C(C)CH2* + H* → CH3C(C)C(C)CH3*", "times": "1/4", "rev-vdW-DF2": [-0.09, 0.76, 4.7, 6.1, 7.2], "r²SCAN+rVV10": [-0.02, 0.83, 3.9, 5.5, 6.7], "optB88-vdW": [-0.19, 0.73, 5.0, 6.4, 7.4], "RPBE": [-0.35, 0.63, 6.1, 7.4, 8.2], "bonds_at_the_saddle": "C–H 1.52 Å", "log10_prefactor": 12.9}, {"step": "CH3C(C)C(C)CH3* + H* → CH3C(C)C(CH)CH3*", "times": "1/4", "rev-vdW-DF2": [0.52, 0.95, 3.1, 4.9, 6.2], "r²SCAN+rVV10": [0.61, 1.07, 1.9, 3.9, 5.3], "optB88-vdW": [0.46, 0.91, 3.6, 5.3, 6.5], "RPBE": [0.47, 0.87, 4.0, 5.6, 6.8], "bonds_at_the_saddle": "C–H 1.64 Å", "log10_prefactor": 13.3}, {"step": "CH3C(C)C(CH)CH3* + H* → CH3C(CH)C(CH)CH3*", "times": "1/4", "rev-vdW-DF2": [0.65, 0.95, 2.8, 4.6, 5.9], "r²SCAN+rVV10": [0.7, 1.0, 2.4, 4.3, 5.6], "optB88-vdW": [0.59, 0.91, 3.3, 5.1, 6.3], "RPBE": [0.66, 0.95, 2.9, 4.7, 5.9], "bonds_at_the_saddle": "C–H 1.59 Å", "log10_prefactor": 13.0}, {"step": "CH3C(CH)C(CH)CH3* + H* → CH3C(CH)C(CH2)CH3*", "times": "1/4", "rev-vdW-DF2": [0.57, 0.87, 3.3, 5.0, 6.3], "r²SCAN+rVV10": [0.65, 0.97, 2.3, 4.2, 5.5], "optB88-vdW": [0.48, 0.81, 4.0, 5.6, 6.7], "RPBE": [0.52, 0.8, 4.1, 5.7, 6.8], "bonds_at_the_saddle": "C–H 1.56 Å", "log10_prefactor": 12.7}, {"step": "CH3C(CH)C(CH2)CH3* + H* → dmbd*", "times": "1/4", "rev-vdW-DF2": [0.45, 0.75, 5.1, 6.5, 7.5], "r²SCAN+rVV10": [0.56, 0.83, 4.3, 5.9, 7.0], "optB88-vdW": [0.27, 0.75, 5.2, 6.6, 7.6], "RPBE": [0.24, 0.77, 5.0, 6.4, 7.5], "bonds_at_the_saddle": "C–H 1.57 Å", "log10_prefactor": 13.2}, {"step": "dmbd* → dmbd(g)", "times": "5/4", "rev-vdW-DF2": [2.74, 2.74, -10.8, -5.7, -2.1], "r²SCAN+rVV10": [3.13, 3.13, -14.9, -9.1, -5.0], "optB88-vdW": [2.61, 2.61, -9.3, -4.4, -1.1], "RPBE": [1.04, 1.04, 7.4, 9.3, 10.6], "log10_prefactor": 18.5}, {"step": "CO* + C* → CCO*", "times": "3/2", "rev-vdW-DF2": [0.98, 1.47, -2.6, 0.1, 2.0], "r²SCAN+rVV10": [1.14, 1.59, -3.9, -0.9, 1.2], "optB88-vdW": [0.84, 1.46, -2.5, 0.2, 2.1], "RPBE": [0.78, 1.37, -1.5, 1.0, 2.8], "bonds_at_the_saddle": "C–C 1.67 Å", "log10_prefactor": 13.0}, {"step": "CCO* → C2* + O*", "times": "3/2", "rev-vdW-DF2": [-0.18, 1.48, -3.1, -0.5, 1.4], "r²SCAN+rVV10": [-0.36, 1.46, -2.9, -0.3, 1.5], "optB88-vdW": [-0.07, 1.53, -3.7, -0.9, 1.0], "RPBE": [0.18, 1.85, -7.0, -3.7, -1.4], "bonds_at_the_saddle": "C–O 1.85 Å", "log10_prefactor": 12.5}, {"step": "CO* + O* → CO2*", "times": "3/2", "rev-vdW-DF2": [1.28, 1.52, -3.3, -0.5, 1.5], "r²SCAN+rVV10": [1.24, 1.58, -4.0, -1.0, 1.0], "optB88-vdW": [1.27, 1.46, -2.7, 0.1, 2.0], "RPBE": [1.4, 1.51, -3.2, -0.4, 1.6], "bonds_at_the_saddle": "C–O 1.68 Å", "log10_prefactor": 12.9}, {"step": "CO2* → CO2(g)", "times": "3/2", "rev-vdW-DF2": [0.86, 0.86, 7.4, 9.0, 10.1], "r²SCAN+rVV10": [1.14, 1.14, 4.4, 6.5, 8.0], "optB88-vdW": [0.79, 0.79, 8.1, 9.6, 10.6], "RPBE": [-0.15, 0.0, 13.0, 13.1, 13.1], "log10_prefactor": 16.5}, {"step": "2 C* → C2*", "times": "1/4", "rev-vdW-DF2": [1.58, 2.15, -9.7, -5.7, -2.9], "r²SCAN+rVV10": [1.73, 2.28, -11.1, -6.9, -3.9], "optB88-vdW": [1.46, 2.12, -9.3, -5.4, -2.7], "RPBE": [1.48, 2.11, -9.3, -5.4, -2.6], "bonds_at_the_saddle": "C–C 1.90 Å", "log10_prefactor": 13.2}, {"step": "Ru* → Ru(s)", "reaction_energy_eV": {"rev-vdW-DF2": -0.82, "r²SCAN+rVV10": -0.86, "optB88-vdW": -0.75, "RPBE": -0.7}}]}, {"dose": "CH3OH", "sum": "5/4 CH3OH(g) + 15/4 C2* → 5/4 HCHO(g) + 5/2 CHCC*", "steps": [{"step": "CH3OH(g) → CH3OH*", "times": "5/4", "rev-vdW-DF2": [-0.82, 0.0, 5.2, 5.1, 5.1], "r²SCAN+rVV10": [-0.97, 0.0, 5.2, 5.1, 5.1], "optB88-vdW": [-0.85, 0.0, 5.2, 5.1, 5.1], "RPBE": [-0.23, 0.0, 3.9, 3.7, 3.6]}, {"step": "CH3OH* → CH3O* + H*", "times": "5/4", "rev-vdW-DF2": [-0.95, 0.48, 9.3, 9.8, 10.3], "r²SCAN+rVV10": [-1.07, 0.53, 8.8, 9.4, 9.9], "optB88-vdW": [-0.89, 0.53, 8.7, 9.4, 9.9], "RPBE": [-0.69, 0.7, 7.0, 8.0, 8.7], "bonds_at_the_saddle": "O–H 1.27 Å", "log10_prefactor": 14.1}, {"step": "CH3O* → HCHO* + H*", "times": "5/4", "rev-vdW-DF2": [-0.35, 0.73, 6.2, 7.3, 8.1], "r²SCAN+rVV10": [-0.46, 0.73, 6.2, 7.3, 8.1], "optB88-vdW": [-0.21, 0.81, 5.4, 6.6, 7.5], "RPBE": [-0.1, 0.84, 5.1, 6.4, 7.3], "bonds_at_the_saddle": "C–H 1.43 Å", "log10_prefactor": 13.7}, {"step": "HCHO* → HCHO(g)", "times": "5/4", "rev-vdW-DF2": [1.95, 1.95, -3.0, 0.6, 3.1], "r²SCAN+rVV10": [2.24, 2.24, -6.1, -2.0, 0.9], "optB88-vdW": [1.85, 1.85, -1.9, 1.4, 3.8], "RPBE": [1.05, 1.05, 6.6, 8.5, 9.8], "log10_prefactor": 17.7}, {"step": "C2* + H* → CHC*", "times": "5/2", "rev-vdW-DF2": [-0.4, 1.03, 2.8, 4.6, 6.0], "r²SCAN+rVV10": [-0.31, 1.13, 1.7, 3.8, 5.3], "optB88-vdW": [-0.47, 1.04, 2.6, 4.5, 5.9], "RPBE": [-0.49, 1.01, 3.0, 4.9, 6.2], "bonds_at_the_saddle": "C–H 1.46 Å", "log10_prefactor": 13.7}, {"step": "C2* → 2 C*", "times": "5/4", "rev-vdW-DF2": [-1.58, 0.57, 7.1, 8.2, 8.9], "r²SCAN+rVV10": [-1.73, 0.56, 7.3, 8.3, 9.0], "optB88-vdW": [-1.46, 0.65, 6.3, 7.5, 8.3], "RPBE": [-1.48, 0.63, 6.5, 7.7, 8.5], "bonds_at_the_saddle": "C–C 1.90 Å", "log10_prefactor": 13.2}, {"step": "CHC* + C* → CHCC*", "times": "5/2", "rev-vdW-DF2": [0.85, 1.76, -5.8, -2.5, -0.2], "r²SCAN+rVV10": [0.99, 1.86, -6.8, -3.3, -0.9], "optB88-vdW": [0.73, 1.76, -5.8, -2.5, -0.2], "RPBE": [0.79, 1.75, -5.6, -2.3, -0.1], "bonds_at_the_saddle": "C–C 1.82 Å", "log10_prefactor": 13.0}]}]}, "competing_reactions": {"fastest_steps_of_each_reactant_and_ligand": {"Ru(dmbd)(CO)3*": [{"step": "Ru(dmbd)(CO)3* → Ru(dmbd)(CO)2* + CO*", "values": "as above"}, {"step": "Ru(dmbd)(CO)3* → Ru(CH3C(CH)C(CH2)CH3)(CO)3* + H*", "rev-vdW-DF2": [-0.53, 0.3, 11.3, 11.6, 11.9], "r²SCAN+rVV10": [-0.51, 0.32, 11.1, 11.5, 11.8], "optB88-vdW": [-0.48, 0.36, 10.7, 11.1, 11.5], "RPBE": [-0.52, 0.31, 11.2, 11.6, 11.9], "bonds_at_the_saddle": "C–H 1.55 Å", "log10_prefactor": 14.3}, {"step": "Ru(dmbd)(CO)3* → Ru(CO)3* + dmbd*", "note": "Its top isn't a converged saddle, but is held where a learned potential's was.", "rev-vdW-DF2": [-0.37, 0.6, 8.5, 9.6, 10.4], "r²SCAN+rVV10": [-0.34, 0.65, 8.0, 9.2, 10.0], "optB88-vdW": [-0.35, 0.55, 9.1, 10.1, 10.8], "RPBE": [-0.43, 0.56, 9.0, 10.0, 10.7], "log10_prefactor": 14.9}, {"step": "Ru(dmbd)(CO)3* → Ru(dmbd)(CO)3(g)", "rev-vdW-DF2": [4.44, 4.44, -27.5, -19.1, -13.3], "r²SCAN+rVV10": [5.17, 5.17, -35.3, -25.5, -18.7], "optB88-vdW": [4.16, 4.16, -24.6, -16.7, -11.2], "RPBE": [1.48, 1.48, 4.0, 6.9, 8.9], "log10_prefactor": 19.9}], "CH3OH*": [{"step": "CH3OH* → CH3O* + H*", "values": "as above"}, {"step": "CH3OH* → CH3OH(g)", "rev-vdW-DF2": [0.82, 0.82, 7.9, 9.2, 10.2], "r²SCAN+rVV10": [0.97, 0.97, 6.3, 7.9, 9.0], "optB88-vdW": [0.85, 0.85, 7.6, 9.0, 9.9], "RPBE": [0.23, 0.23, 13.0, 13.1, 13.1], "log10_prefactor": 16.5}, {"step": "CH3OH* → CH2OH* + H*", "rev-vdW-DF2": [-0.46, 0.52, 7.8, 8.5, 9.0], "r²SCAN+rVV10": [-0.6, 0.51, 7.9, 8.6, 9.0], "optB88-vdW": [-0.29, 0.62, 6.7, 7.6, 8.2], "RPBE": [-0.1, 0.74, 5.5, 6.6, 7.4], "bonds_at_the_saddle": "C–H 1.47 Å", "log10_prefactor": 13.1}], "dmbd*": [{"step": "dmbd* → CH3C(CH)C(CH2)CH3* + H*", "rev-vdW-DF2": [-0.45, 0.31, 11.8, 12.0, 12.2], "r²SCAN+rVV10": [-0.56, 0.27, 12.2, 12.4, 12.5], "optB88-vdW": [-0.27, 0.48, 9.9, 10.5, 11.0], "RPBE": [-0.24, 0.53, 9.4, 10.1, 10.6], "bonds_at_the_saddle": "C–H 1.57 Å", "log10_prefactor": 14.7}, {"step": "dmbd* → dmbd(g)", "values": "as above"}], "CO*": [{"step": "CO* → C* + O*", "rev-vdW-DF2": [-0.78, 1.51, -3.3, -0.5, 1.4], "r²SCAN+rVV10": [-0.95, 1.5, -3.2, -0.5, 1.4], "optB88-vdW": [-0.69, 1.59, -4.1, -1.3, 0.8], "RPBE": [-0.52, 1.73, -5.6, -2.5, -0.3], "bonds_at_the_saddle": "C–O 1.76 Å", "log10_prefactor": 12.7}, {"step": "CO* → CO(g)", "rev-vdW-DF2": [2.19, 2.19, -6.9, -2.9, -0.2], "r²SCAN+rVV10": [2.37, 2.37, -8.8, -4.5, -1.5], "optB88-vdW": [2.07, 2.07, -5.6, -1.8, 0.7], "RPBE": [1.63, 1.63, -0.9, 2.0, 4.0], "log10_prefactor": 16.3}]}, "the_precursor_alone": {"about": "One dose and purge of the precursor on the clean face at 400 °C, in rev-vdW-DF2's simulation.", "gases_given_off_less_taken_up_per_nm2": {"H2(g)": 11, "CO(g)": 8.2, "Ru(dmbd)(CO)3(g)": -2.7, "dmbd(g)": 0.11}, "left_on_each_nm2": {"CHCC*": 5.0, "C2*": 0.31}, "one_of_its_routes": "Ru(dmbd)(CO)3(g) → Ru(s) + 2 CHCC* + 3 CO(g) + 4 H2(g)", "steps": [{"step": "Ru(dmbd)(CO)3(g) → Ru(dmbd)(CO)3*", "values": "as above"}, {"step": "Ru(dmbd)(CO)3* → Ru(CH3C(CH)C(CH2)CH3)(CO)3* + H*", "values": "as above"}, {"step": "Ru(CH3C(CH)C(CH2)CH3)(CO)3* → Ru(CO)3* + CH3C(CH)C(CH2)CH3*", "rev-vdW-DF2": [-0.28, 0.26, 9.6, 9.9, 10.2], "r²SCAN+rVV10": [-0.39, 0.19, 10.3, 10.5, 10.7], "optB88-vdW": [-0.14, 0.3, 9.0, 9.5, 9.8], "RPBE": [-0.14, 0.3, 9.1, 9.5, 9.9], "bonds_at_the_saddle": "Ru–C 2.91 Å", "log10_prefactor": 12.2}, {"step": "CH3C(CH)C(CH2)CH3* → CH3C(CH)C(CH)CH3* + H*", "rev-vdW-DF2": [-0.57, 0.3, 10.6, 11.0, 11.3], "r²SCAN+rVV10": [-0.65, 0.31, 10.4, 10.9, 11.2], "optB88-vdW": [-0.48, 0.33, 10.3, 10.8, 11.1], "RPBE": [-0.52, 0.28, 10.8, 11.2, 11.5], "bonds_at_the_saddle": "C–H 1.56 Å", "log10_prefactor": 13.7}, {"step": "CH3C(CH)C(CH)CH3* → CH3C(C)C(CH)CH3* + H*", "rev-vdW-DF2": [-0.65, 0.3, 10.9, 11.3, 11.6], "r²SCAN+rVV10": [-0.7, 0.3, 10.9, 11.3, 11.7], "optB88-vdW": [-0.59, 0.32, 10.7, 11.1, 11.5], "RPBE": [-0.66, 0.29, 11.0, 11.4, 11.7], "bonds_at_the_saddle": "C–H 1.59 Å", "log10_prefactor": 14.0}, {"step": "CH3C(C)C(CH)CH3* → CH3C(C)C(C)CH3* + H*", "rev-vdW-DF2": [-0.52, 0.43, 9.8, 10.4, 10.9], "r²SCAN+rVV10": [-0.61, 0.46, 9.5, 10.2, 10.7], "optB88-vdW": [-0.46, 0.44, 9.6, 10.3, 10.8], "RPBE": [-0.47, 0.4, 10.1, 10.7, 11.1], "bonds_at_the_saddle": "C–H 1.64 Å", "log10_prefactor": 14.2}, {"step": "CH3C(C)C(C)CH3* → CH3C(C)C(C)CH2* + H*", "rev-vdW-DF2": [0.09, 0.85, 4.7, 6.0, 7.0], "r²SCAN+rVV10": [0.02, 0.86, 4.7, 6.0, 7.0], "optB88-vdW": [0.19, 0.93, 3.9, 5.4, 6.4], "RPBE": [0.35, 0.97, 3.4, 5.0, 6.1], "bonds_at_the_saddle": "C–H 1.52 Å", "log10_prefactor": 13.5}, {"step": "CH3C(C)C(C)CH2* → CH3C(C)C(C)CH* + H*", "rev-vdW-DF2": [0.01, 0.69, 7.3, 8.4, 9.1], "r²SCAN+rVV10": [-0.06, 0.69, 7.3, 8.4, 9.1], "optB88-vdW": [0.14, 0.8, 6.1, 7.4, 8.3], "RPBE": [0.12, 0.79, 6.3, 7.5, 8.4], "bonds_at_the_saddle": "C–H 1.65 Å", "log10_prefactor": 14.4}, {"step": "CH3C(C)C(C)CH* → CH2C(C)C(C)CH* + H*", "rev-vdW-DF2": [-0.25, 0.52, 8.2, 8.9, 9.4], "r²SCAN+rVV10": [-0.32, 0.52, 8.2, 8.9, 9.5], "optB88-vdW": [-0.15, 0.62, 7.1, 8.0, 8.7], "RPBE": [-0.04, 0.72, 6.1, 7.2, 8.0], "bonds_at_the_saddle": "C–H 1.53 Å", "log10_prefactor": 13.5}, {"step": "CH2C(C)C(C)CH* → CH2CC* + CHCC*", "rev-vdW-DF2": [-0.16, 0.86, 5.0, 6.5, 7.6], "r²SCAN+rVV10": [-0.31, 0.87, 4.9, 6.4, 7.5], "optB88-vdW": [-0.21, 0.84, 5.1, 6.7, 7.7], "RPBE": [-0.28, 0.86, 5.0, 6.5, 7.6], "bonds_at_the_saddle": "C–C 2.05 Å", "log10_prefactor": 14.1}, {"step": "Ru(CO)3* → Ru(CO)2* + CO*", "rev-vdW-DF2": [-0.7, 0.04, 12.7, 12.8, 12.9], "r²SCAN+rVV10": [-0.81, 0.02, 13.0, 13.1, 13.1], "optB88-vdW": [-0.61, 0.0, 13.0, 13.1, 13.1], "RPBE": [-0.59, 0.0, 13.0, 13.1, 13.1], "bonds_at_the_saddle": "Ru–C 2.80 Å", "log10_prefactor": 13.2}, {"step": "Ru(CO)2* → Ru(CO)* + CO*", "rev-vdW-DF2": [-0.04, 0.39, 9.2, 9.9, 10.4], "r²SCAN+rVV10": [0.04, 0.43, 8.7, 9.5, 10.1], "optB88-vdW": [-0.06, 0.31, 9.9, 10.5, 11.0], "RPBE": [-0.16, 0.25, 10.6, 11.1, 11.4], "bonds_at_the_saddle": "Ru–C 3.05 Å", "log10_prefactor": 13.3}, {"step": "CH2CC* → CHCC* + H*", "rev-vdW-DF2": [-0.24, 0.49, 9.4, 10.1, 10.6], "r²SCAN+rVV10": [-0.31, 0.49, 9.4, 10.1, 10.6], "optB88-vdW": [-0.12, 0.59, 8.3, 9.2, 9.8], "RPBE": [-0.1, 0.61, 8.2, 9.1, 9.7], "bonds_at_the_saddle": "C–H 1.56 Å", "log10_prefactor": 14.4}, {"step": "Ru(CO)* → Ru* + CO*", "rev-vdW-DF2": [-0.08, 0.18, 10.7, 11.1, 11.4], "r²SCAN+rVV10": [-0.01, 0.2, 10.5, 10.9, 11.2], "optB88-vdW": [-0.09, 0.08, 11.8, 12.0, 12.1], "RPBE": [-0.09, 0.04, 12.2, 12.3, 12.4], "bonds_at_the_saddle": "Ru–C 2.91 Å", "log10_prefactor": 12.7}, {"step": "CO* → CO(g)", "times": "3", "values": "as above"}, {"step": "2 H* → H2*, with no saddle by assumption", "times": "4", "note": "Many starts of H2* fell apart as they relaxed on the learned potential PET-MAD, so the simulation lets it split and rejoin with no saddle, beside any path that has one. DFT didn't test that.", "reaction_energy_eV": {"rev-vdW-DF2": 0.81, "r²SCAN+rVV10": 0.92, "optB88-vdW": 0.74, "RPBE": 0.74}}, {"step": "H2* → H2(g)", "times": "4", "rev-vdW-DF2": [0.53, 0.53, 9.0, 9.9, 10.5], "r²SCAN+rVV10": [0.68, 0.68, 7.4, 8.6, 9.4], "optB88-vdW": [0.47, 0.47, 9.6, 10.4, 10.9], "RPBE": [0.32, 0.32, 11.3, 11.8, 12.1], "log10_prefactor": 14.6}, {"step": "Ru* → Ru(s)", "values": "as above"}]}, "by_thermodynamics": {"about": "Each reactant's most favourable overall reaction by itself or with the film, whatever its rate, among the calculated solids and this network's gases, by rev-vdW-DF2's free energy at 300 °C.", "Ru(dmbd)(CO)3": {"reaction": "Ru(dmbd)(CO)3(g) → Ru(s) + 5 C(s) + 3/2 CO2(g) + 5/2 CH4(g)", "electronic energy, and free energy at 200, 300 and 400 °C with each gas at 1 bar, in eV": {"rev-vdW-DF2": [-3.3, -4.96, -5.27, -5.58], "r²SCAN+rVV10": [-3.36, -5.02, -5.33, -5.63], "optB88-vdW": [-3.24, -4.9, -5.21, -5.51], "RPBE": [-2.76, -4.42, -4.73, -5.03]}, "agreement": "The functionals agree on the sign at 300 °C, where they differ by up to 0.60 eV, or 12% of its mean size."}, "CH3OH": {"reaction": "CH3OH(g) → 1/4 CO2(g) + 3/4 CH4(g) + 1/2 H2O(g)", "electronic energy, and free energy at 200, 300 and 400 °C with each gas at 1 bar, in eV": {"rev-vdW-DF2": [-0.68, -0.99, -1.04, -1.09], "r²SCAN+rVV10": [-0.7, -1.01, -1.06, -1.11], "optB88-vdW": [-0.68, -0.99, -1.04, -1.1], "RPBE": [-0.78, -1.09, -1.15, -1.2]}, "agreement": "The functionals agree on the sign at 300 °C, where they differ by up to 0.11 eV, or 10% of its mean size."}}, "decomposition_in_the_gas": {"method": "Single points in Gaussian bases in our DFT code, on PBE0-D3(BJ) structures, for the single steps that a search with the learned potential OrbMol-v2 found likeliest. Saddles have transition-state theory's rates, and bonds that break without one a ceiling, from rejoining at every collision. The rates are for 10 Pa of the vapour in 100 Pa of N2, and are forward ones alone, so less is lost where the products rejoin. Surfaces, chains and routes of several steps aren't counted, and can be far faster. Against 5 measured rates of silanes' and aluminium alkyls' eliminations at high pressure, the rates were off by a mean factor of 18.1 in ωB97M-V, 19.8 in PBE0-D3(BJ) and 86.0 in r²SCAN-D4. As free-energy barriers, in ωB97M-V, 8 differences between them of over 0.2 eV (0.68 on average) were 29% off, and 100% had the right sign. So ωB97M-V missed our pass mark (tenfold, with differences under 50% off and 85% right in sign). No transition metal's rate was checked, nor the slowing at low pressure. These rates aren't in the simulation.", "Ru(dmbd)(CO)3": {"fastest_at_400_°C": "Ru(dmbd)(CO)3 → Ru(dmbd)(CO)2 + CO", "log10 of a ceiling on the calculated channels' forward rate per second at 200, 300 and 400 °C": {"ωB97M-V": [0.7, 3.8, 5.8], "PBE0-D3(BJ)": [-1.4, 2.1, 4.5], "r²SCAN-D4": [-1.9, 1.7, 4.2], "ωB97M(2)": [-1.0, 2.4, 4.8], "CCSD(T)": [0.2, 3.4, 5.5]}}, "CH3OH": {"fastest_at_400_°C": "CH3OH → CH3 + OH", "log10 of a ceiling on the calculated channels' forward rate per second at 200, 300 and 400 °C": {"ωB97M-V": [-27.2, -20.1, -15.0], "PBE0-D3(BJ)": [-26.3, -19.3, -14.4], "r²SCAN-D4": [-24.5, -17.9, -13.2], "ωB97M(2)": [-27.5, -20.3, -15.2], "CCSD(T)": [-26.8, -19.7, -14.8]}}}}, "simulated_growth": {"about": "Simulated every 25 °C. Growth is the metal's atoms a nm² in the last cycle, and counts from 0.15. It's unlimited, as in chemical vapour deposition, if it's over 30 or if a dose of the precursor by itself still deposits over a quarter as much after 200 to 1,900 s of it, on the shared steps, which lack any traps or routes that this cycle's add. That deposit may then still be changing, by tenfold or more. What one reactant deposits otherwise is named at about that share, and etching is a net loss of the metal. Such rates assume an endless supply of gas. Self-limited growth needn't be saturated, since the cycle may clear the residues that stop a reactant by itself. A window is where growth is self-limited, the metal's share of the deposit is within 9 at.% of the film's, the precursor doesn't go on depositing with its residues, and no foreign solid is named. One is named only if it's favoured at the end of every dose (in unlimited growth, of the precursor's), among the elements and the incomplete set of compounds, nearly all binary, that were calculated. The face also has to hold over one atom a nm² of each of its foreign elements, even if only in whole ligands, so a solid may be favoured within a window too. Of several, the one that gains most for each of its atoms is named, though another may be more stable. All four functionals put every checked deposition from a halide, a carbonyl or RuO4 too far uphill, by about half of its enthalpy's mean size, so a lack of growth, or etching, may be false even where they agree.", "doubt": "As the precursor lands, a ligand already lets go of much of its hold on the metal, so its binding includes that, and its first barriers aren't those of the whole molecule. Whether a search finds such a form is partly chance, and can make similar precursors' binding differ by over 2 eV. The precursor's carbon has no sink in the model's main runs, so any that stays shuts the face, and limits the growth by assumption. A lack of deposition by the precursor alone, or a window's upper end, is therefore no sign that it's stable. In the other limit, if its carbon can also become graphite with no barrier, which may be too easy, the precursor alone first goes on depositing at 275 °C in rev-vdW-DF2. Only bare C atoms and chains become graphite, so any other fragments can jam the face, and delay that by over 100 K.", "rev-vdW-DF2": {"outcomes": {"50 to 650 °C": "no growth of Ru, with solid C favoured"}, "°C": [100, 150, 200, 250, 300, 350, 400], "Ru in a cycle": [0, 0, 0, 0, 0, 0, 0], "Ru from the precursor alone, with no sink for its carbon": [0, 0, 0, 0, 0, 0, 0], "Ru from the precursor alone, if its residues can form solids, and its carbon graphite, with no barrier": [0, 0, 0, 0.0083, 2.7, 3.6, 15], "C left in broken ligands by its first dose": [10, 16, 16, 16, 16, 16, 16], "at_400_°C_where_the_cycles_give_no_growth": {"left_on_each_nm2": {"CHCC*": 5.0, "C2*": 0.34}, "most_limiting_step": "CH3OH* → CH3O* + H*, in the dose and purge of CH3OH. Its barrier on the bare face is 0.48 eV. Made ten times faster both ways, it raises the growth a few cycles later from 2.2e-07 to 2.3e-06, the most of 38 tried that pile up no residue. Over the last 20 of 200 more cycles the mean growth is 6.5e-06 with that haste, and 4.1e-06 without."}}, "r²SCAN+rVV10": {"outcomes": {"50 to 650 °C": "no growth of Ru, with solid C favoured"}, "°C": [100, 150, 200, 250, 300, 350, 400], "Ru in a cycle": [0, 0, 0, 0, 0, 0, 0], "Ru from the precursor alone, with no sink for its carbon": [0.0064, 0, 0, 0, 0, 0, 0], "Ru from the precursor alone, if its residues can form solids, and its carbon graphite, with no barrier": [0.0064, 0, 0, 0, 2.7, 3.0, 7.4], "C left in broken ligands by its first dose": [9.1, 13, 16, 16, 16, 16, 16], "at_400_°C_where_the_cycles_give_no_growth": {"left_on_each_nm2": {"CHCC*": 5.2, "C2*": 0.17}, "most_limiting_step": "CH3OH* → CH3O* + H*, in the dose and purge of CH3OH. Its barrier on the bare face is 0.53 eV. Made ten times faster both ways, it raises the growth a few cycles later from 2.3e-06 to 3.8e-06, the most of 35 tried that pile up no residue. Over the last 20 of 200 more cycles the mean growth is 4e-06 with that haste, and 2.1e-06 without."}}, "optB88-vdW": {"outcomes": {"50 to 650 °C": "no growth of Ru, with solid C favoured"}, "°C": [100, 150, 200, 250, 300, 350, 400], "Ru in a cycle": [0, 0, 0, 0, 0, 0, 0], "Ru from the precursor alone, with no sink for its carbon": [0, 0, 0, 0, 0, 0, 0], "Ru from the precursor alone, if its residues can form solids, and its carbon graphite, with no barrier": [0, 0, 0, 0, 2.8, 3.0, 6.7], "C left in broken ligands by its first dose": [9.3, 16, 16, 16, 16, 16, 16], "at_400_°C_where_the_cycles_give_no_growth": {"left_on_each_nm2": {"CHCC*": 5.1, "C2*": 0.22}, "most_limiting_step": "C2H2* → C2H2(g), in the dose and purge of CH3OH. Its barrier on the bare face is 3.18 eV. Made ten times faster both ways, it raises the growth a few cycles later from 3.9e-05 to 0.00012, the most of 34 tried that pile up no residue. Over the last 20 of 200 more cycles the mean growth is 0.00026 with that haste, and 3.9e-05 without."}}, "RPBE": {"outcomes": {"50 to 650 °C": "no growth of Ru, with solid C favoured"}, "°C": [100, 150, 200, 250, 300, 350, 400], "Ru in a cycle": [0, 0, 0, 0, 0, 0, 0], "Ru from the precursor alone, with no sink for its carbon": [0, 0, 0, 0, 0, 0, 0], "Ru from the precursor alone, if its residues can form solids, and its carbon graphite, with no barrier": [0, 0, 0.49, 5.5, 170, 100, 30], "C left in broken ligands by its first dose": [12, 16, 16, 14, 11, 6.5, 4.5], "at_400_°C_where_the_cycles_give_no_growth": {"left_on_each_nm2": {"C*": 4.8}, "most_limiting_step": "The face is still slowly filling with C, of which the doses remove less than they bring."}}, "rev-vdW-DF2, if every adsorbate crowds every other": {"50 to 650 °C": "no growth of Ru, with solid C favoured"}}, "one_simulated_cycle": {"about": "Cycle 100 of rev-vdW-DF2's simulation at 400 °C, on each nm². Only the largest amounts are given.", "doses": [{"dose": "Ru(dmbd)(CO)3", "gases_given_off_less_taken_up": {"H2(g)": 0.015}, "left_after_its_purge": {"CHCC*": 5.0, "C2*": 0.39}}, {"dose": "CH3OH", "gases_given_off_less_taken_up": {"CH3OH(g)": -0.055, "H2(g)": 0.051, "HCHO(g)": 0.045, "CO(g)": 0.011}, "left_after_its_purge": {"CHCC*": 5.0, "C2*": 0.34}}]}, "simulated_window_up_to_400_°C": {"rev-vdW-DF2": "none", "r²SCAN+rVV10": "none", "optB88-vdW": "none", "RPBE": "none", "agreement": "No functional has one.", "rev-vdW-DF2, if every adsorbate crowds every other": "none"}}